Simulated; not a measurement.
{"formula": "Mo3S3Br", "space_group": "R-3", "property": "Bader charges", "method": {"name": "r²SCAN, with Bader's analysis of the density", "program": "our DFT code", "known_error": "In our tests on over 100 crystals, our DFT code's and VASP's mean charges of an element differed by 0.01 e in the median, and by about 0.3 e at most, in perchlorates, where our DFT code's match a calculation with all the electrons."}, "notes": ["A Bader charge is not an oxidation state: in a salt it's usually smaller, and in an alloy it also counts how the atoms share the space.", "Our own script averages the atoms' charges, and gives any maximum of the density on a bond between two like atoms of a non-metal or metalloid to those atoms.", "Electrons between the atoms, as in an electride, count as an atom's unless the density has a maximum there."], "values": {"mean_charges_e": {"Mo": 1.02, "S": -0.86, "Br": -0.46}, "mean_basin_volumes_Å3": {"Mo": 13.3, "S": 23.3, "Br": 29.3}}, "structure": {"cell": {"a": 9.606, "c": 10.452}, "sites": [["Mo", "18f", 0.0127, 0.1689, 0.3942], ["S", "18f", 0.0271, 0.3892, 0.2574], ["Br", "6c", 0, 0, 0.1901]], "relaxed_in": "r²SCAN", "starting_structure": "a measured one from the Crystallography Open Database"}, "ground_state": {"method": "r²SCAN", "program": "our DFT code", "energy_above_hull_meV_per_atom": 11, "magnetic_order": "none"}, "run_times": {"this_property": ["Our DFT code, r²SCAN single point with Bader charges (14 atoms, 325 k-points): 14 s on 16 vCPUs (AMD EPYC)."]}}